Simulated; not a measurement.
{"formula": "C12H6O4S4", "space_group": "P2_1/c", "property": "refractive index and optical absorption", "method": {"name": "r²SCAN+rVV10 by independent particles, moved to HSE06's gap, without excitons, local fields, phonons or spin–orbit coupling", "program": "dft", "known_error": "In our tests on three crystals of molecules or rare-gas atoms the refractive index was 6 to 9% too high, partly because their relaxed cells are denser than the measured ones."}, "notes": ["Local fields, which are strong in a molecule or a molecular ion, would lower the index most along its bonds, and can halve the birefringence, though they hardly changed a carbonate's.", "The onsets rest on HSE06's gap, which is too narrow in such crystals, and leave out excitons, which lower a real edge and so take back much of that error, or reverse it. In our two tests, that gap lay 0.3 and 0.4 eV above the measured edge of absorption."], "caution": "The crystal's structure or ground state is in some doubt; see the notes after the results.", "values": {"refractive_index_at_long_wavelengths": 2.14, "electronic_permittivity": 4.65, "refractive_index_at_589_nm": 3.2, "refractive_index_at_589_nm_by_polarisation": {"at 25° from a": 2.01, "along b": 2.95, "at 38° from c": 4.63}, "birefringence_at_long_wavelengths": 0.585, "birefringence_at_589_nm": 2.622, "abbe_number": null, "onset_of_direct_absorption_at_1_per_μm_eV": 1.95, "onset_above_band_gap_eV": 0.22, "onset_of_direct_absorption_at_10_per_μm_eV": 2.07, "direct_absorption_at_589_nm_per_μm": 14, "efficiency_of_an_ideal_solar_cell_0.5_μm_thick_by_direct_absorption_percent": 17.3}, "structure": {"cell": {"a": 6.516, "b": 16.136, "c": 6.079, "beta": 103.06}, "sites": [["C", "4e", 0.0443, 0.0277, 0.0875], ["C", "4e", 0.0827, 0.1306, 0.4178], ["C", "4e", 0.1045, 0.177, 0.6167], ["C", "4e", 0.2485, 0.0441, 0.1892], ["C", "4e", 0.2687, 0.1013, 0.3741], ["C", "4e", 0.3142, 0.1828, 0.7235], ["H", "4e", 0.0228, 0.7041, 0.8202], ["H", "4e", 0.3827, 0.2136, 0.8806], ["H", "4e", 0.3828, 0.0157, 0.1427], ["O", "4e", 0.2247, 0.6549, 0.4446], ["O", "4e", 0.2644, 0.5392, 0.1917], ["S", "4e", 0.1269, 0.5912, 0.2879], ["S", "4e", 0.4774, 0.1325, 0.5816]], "relaxed_in": "r²SCAN+rVV10", "starting_structure": "a measured one from the Crystallography Open Database"}, "ground_state": {"method": "r²SCAN+rVV10", "program": "dft", "energy_above_hull_meV_per_atom": 358, "magnetic_order": "none"}, "notes_on_the_results": {"notes": ["Every transition is moved up by 0.56 eV, which makes the least direct gap 1.95 eV, as in HSE06. The band gap in HSE06 is 1.73 eV, and without phonons nothing is absorbed between the two.", "The transition across r²SCAN+rVV10's least direct gap, at Γ, is weak: its Kane energy 2|p|²/m is 0.41 eV, as a mean over polarisations. The first transition at that point whose mean Kane energy is 1 eV or more lies 2.79 eV higher.", "Some polarisation reaches 1 per μm at 1.95 eV, but from 2.80 to 3.32 eV none does, and only at 3.74 eV do they all. The first polarisation lies along b and the last at 34° from a, 90° apart. In between, the strongest absorption falls back to 0.00 per μm, at 2.92 eV.", "Up to 9 eV, the mean ε₂, smoothed by 0.1 eV, has 5 peaks, of which the lowest in energy and the most prominent are 9.6 at 2.3 eV, 2.0 at 3.9 eV, 2.5 at 5.2 eV and 3.2 at 6.3 eV.", "Light of 589 nm lies above the direct gap, so the index there is the real part of a complex one, which we haven't tested and which can change fast with the wavelength. The mean index doesn't rise from 656 nm to 486, where it is 2.74 and 1.78, so it has no Abbe number.", "The mean indices, the absorption, its onsets and the efficiency are from n and k averaged over the three principal polarisations, whose permittivities are the eigenvalues of the complex tensor. The electronic permittivity is the mean of those eigenvalues in the static limit, and so needn't be the mean index squared. At 589 nm the three polarisations have indices of 2.01, 2.95 and 4.63, and coefficients 4πk/λ of 0.08, 17 and 24 per μm. The onsets that are given for single polarisations are for linear ones, which needn't be these. Where the polarisations differ much, a real film or powder can be far from their mean, depending on its grains' size and orientation.", "Sunlight (AM1.5G) offers 21.6 mA/cm² above the band gap of 1.73 eV, of which a film 500 nm thick on a mirror, with no reflection at its front, absorbs 13.3 by direct transitions. With only the radiative loss of a perfect absorber with that gap, a film's efficiency would be 17.3%.", "At photon energies where a polarisation has a negative ε₁ and an ε₂ under 0.05, it reflects light and hardly absorbs it, so its k counts as zero in the absorption, the onsets and the efficiency. That holds for a uniform film, and for these smeared lines, which have no far tails. Lines with tails could absorb much of that light, and so could a film of very fine grains, unless all three ε₁ are negative. Counting that k would raise the efficiency from 17.3 to 19.1%.", "The remaining notes are on the crystal's structure and ground state.", "In our tests on crystals of molecules, so narrow a gap in r²SCAN+rVV10 was typically 25 to 40% narrower than HSE06's, which may itself be too narrow."]}, "run_times": {"this_property": ["HSE06 single point with band energies (52 atoms, 20 k-points, bands at 7 k-points): 29 s on 32 vCPUs (AMD EPYC).", "r²SCAN+rVV10 single point with independent-particle optics (52 atoms, 30 k-points, 242 bands, k·p interpolation between the k-points): 47 s on 16 vCPUs (AMD EPYC).", "r²SCAN+rVV10 single point with independent-particle optics (52 atoms, 30 k-points, 1 k-point for the optics, 64 empty bands): 26 s on 16 vCPUs (AMD EPYC).", "Together these used 35 vCPU-minutes."]}}